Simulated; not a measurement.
{"formula": "CuHg(SeO3)2", "space_group": "P2_1/c", "property": "relaxed structure and ground state", "method": {"name": "optB86b-vdW", "program": "VASP 6.6.1", "in_general": "The crystal is relaxed with density functional theory in VASP, a plane-wave PAW code, using optB86b-vdW, a nonlocal van der Waals functional, with spin. DFT starts from a learned potential's guess (PET-MAD or PET-OMat) where that lies near the starting structure, and from the starting structure too where the guess goes far. A few collinear magnetic orders are tried wherever a moment survives, and the relaxation keeps the starting symmetry unless such an order lowers it. All this is at 0 K, for perfectly ordered crystals, without zero-point energy, spin–orbit coupling or a Hubbard U. VASP gives the energies, forces and stresses, and our own optimiser moves the atoms and the cell, with the stress corrected for the finite cutoff."}, "structure": {"cell": {"a": 7.634, "b": 10.448, "c": 7.395, "beta": 94.2}, "sites": [["Cu", "4e", 0.1847, 0.0843, 0.483], ["Hg", "4e", 0.2395, 0.0585, 0.015], ["Se", "4e", 0.0693, 0.7226, 0.7421], ["Se", "4e", 0.4483, 0.6099, 0.1849], ["O", "4e", 0.0406, 0.6197, 0.9209], ["O", "4e", 0.0513, 0.6169, 0.5584], ["O", "4e", 0.1401, 0.2101, 0.2866], ["O", "4e", 0.2852, 0.0065, 0.7086], ["O", "4e", 0.3691, 0.0117, 0.3431], ["O", "4e", 0.4933, 0.6458, 0.4113]], "relaxed_in": "optB86b-vdW", "starting_structure": "a measured one from the Crystallography Open Database", "before_relaxation": {"space_group": "P2_1/c", "cell": {"a": 7.583, "b": 10.367, "c": 7.413, "beta": 95.01}, "sites": [["Cu", "4e", 0.1831, 0.082, 0.4806], ["Hg", "4e", 0.2398, 0.055, 0.0091], ["Se", "4e", 0.0682, 0.7185, 0.7444], ["Se", "4e", 0.4515, 0.6086, 0.1905], ["O", "4e", 0.0391, 0.6163, 0.9184], ["O", "4e", 0.0493, 0.6152, 0.5646], ["O", "4e", 0.1355, 0.2121, 0.2869], ["O", "4e", 0.293, 0.0078, 0.7077], ["O", "4e", 0.3685, 0.0153, 0.3411], ["O", "4e", 0.4971, 0.6423, 0.4134]]}}, "values": {"volume_Å3_per_atom": 14.71, "density_g_per_cm3": 5.85, "formation_energy_eV_per_atom": -0.726, "band_gap_eV": 0.84, "least_direct_gap_eV": 0.84, "magnetic_order": "antiferromagnetic", "net_spin_moment_μB_per_formula_unit": 0.0, "largest_atomic_spin_moment_μB": 0.58}, "measured": ["Measured at an unlisted temperature: a = 7.583 Å, b = 10.367 Å, c = 7.413 Å and β = 95.01° (Cao et al., Dalton Transactions, 2015; COD 7035128). The relaxed volume is 1.3% larger. In the measured cell, the relaxed fractional coordinates put every atom within 0.07 Å of its measured place."], "notes_on_the_results": {"notes": ["Relaxed CuHg(SeO₃)₂: space group P2_1/c, 40 atoms in the primitive cell, 14.71 Å³ per atom, 5.85 g/cm³", "Neighbours: Cu has 5 O (4 at 1.94 to 1.97 and 1 at 2.43 Å). Hg has 6 O at 2.26 to 2.71 Å [2 more O at 3.01 to 3.02 Å]. Se1 and Se2 have 3 O at 1.73 to 1.76 Å [SeO₃ trigonal pyramid]. O1 has 1 Se at 1.73 Å and 2 Cu at 1.94 and 2.43 Å. O2 has 1 Se at 1.75 Å and 2 Hg at 2.33 and 2.37 Å. O3 and O5 have 1 Se at 1.74 to 1.75 Å, 1 Cu at 1.96 to 1.97 Å (Se–O–Cu 116 to 118°) and 1 Hg at 2.60 to 2.71 Å. O4 has 1 Se at 1.76 Å, 1 Cu at 1.96 Å (Se–O–Cu 116°) and 1 Hg at 2.38 Å. O6 has 1 Se at 1.73 Å and 1 Hg at 2.26 Å (Se–O–Hg 105°). The shortest Cu–Cu distance is 3.35 Å, Cu–Hg 3.53 Å and Hg–Hg 3.85 Å.", "Formation energy: −0.726 eV per atom, from fcc Cu (space group Fm-3m), β-Hg (space group I4/mmm; optB86b-vdW puts this form 20 meV per atom lower than α-Hg), trigonal Se (space group P3_121) and O₂ molecules.", "Magnetism: antiferromagnetic, with no net moment. Spins are opposed in all of the Cu–Cu pairs at 3.35 Å. The spins form alternating (100) layers, 2.8 to 4.8 Å apart. The moments within atomic spheres, whose radii are about 0.4 of each atom's shortest bond and so grow with it, are Cu ±0.58, O1 ±0.08, O3 ±0.08, O4 ±0.06, O5 ±0.08 μB.", "This is the lowest state found from 13 collinear starts. On the structure relaxed from parallel spins, rougher runs with fewer k-points give the states these energies in meV per Cu, by the share of Cu–Cu pairs that are opposed: none at 3.35 Å, half at 5.07 Å and all at 5.12 Å, −3.7; none at 3.35 Å, none at 5.07 Å and all at 5.12 Å, −3.5; all at 3.35 Å, half at 5.07 Å and all at 5.12 Å, −2.4; this order (all at 3.35 Å, none at 5.07 Å and all at 5.12 Å), −1.4; parallel, 0. With the full k-points, and relaxed only where that promised a gain, this state lies 1.4 meV per Cu below parallel spins. Relaxing this order promised next to no gain, so its structure is the one to which the parallel start relaxed. The order that is lowest in the list ends 0.4 meV per Cu above this one. The list leaves out further states, from −0.8 up.", "Band gap (optB86b-vdW): 0.84 eV, direct, at the zone-boundary point k = (0.5, 0.5, 0). Here k is in the reciprocal axes of the conventional cell."]}, "run_times": {"this_calculation": ["The learned potential PET-MAD, first guess at the structure, which DFT may not use (40 atoms): 31 s on 4 vCPUs (AMD EPYC).", "VASP, optB86b-vdW single point, 22 runs: from 3.8 min (40 atoms, 8 k-points, spin-polarised, light settings) to 46 min (80 atoms, 16 k-points, spin-polarised) on 32 vCPUs, summing to 6.2 h.", "The learned potential PET-OMat, finite-difference Hessian to precondition DFT's relaxation (40 atoms): 15 s on 4 vCPUs (Intel Xeon).", "VASP, optB86b-vdW relaxation (40 atoms, 3×3×3 k-mesh, spin-polarised, 5 steps): 31 min on 32 vCPUs (Intel Xeon).", "VASP, optB86b-vdW single point with band energies (40 atoms, 32 k-points, bands at 136 k-points, spin-polarised): 56 min on 32 vCPUs (AMD EPYC).", "Together these used 245 vCPU-hours."]}}